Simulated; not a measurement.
{"formula": "SrMgSi", "space_group": "Pnma", "property": "point defect", "of": {"defect": "Li on Sr's site"}, "method": {"name": "HSE06 supercell at one k-point, with the atoms held where r²SCAN left them after a search in PBEsol, and corrected for its size", "program": "VASP 6.6.1, with our DFT code for the band gap and the permittivities, and pydefect 0.10.1 for the correction"}, "notes": ["Charges from +1 to −1 were calculated, in a supercell of 48 atoms whose images lie 11.5 Å apart. There, at one mean-value k-point, away from Γ, VASP relaxed eight defect structures with PBEsol, and then, with r²SCAN, the best at each charge that the defect held. A relaxation stops, often at its first step in the second functional, once it is predicted to gain under 4 meV more in the first or 8 meV in the second, and that gain is counted. One that runs out of steps may have up to 50 meV left. The size correction (after Kumagai and Oba) uses a static permittivity of 24 to 30 by axis, from our DFT code's perturbation theory with r²SCAN. That functional gives this crystal a direct gap of only 0.27 eV, so the permittivity is a rough one, from a coarse k-mesh that avoids the points of high symmetry.", "Only the nearest neighbours are listed, so longer bonds may be left out.", "A shallow level's depth isn't the hybrid's own, since the model takes its mass and permittivity from the study in r²SCAN.", "The remaining notes are on the crystal's structure and ground state.", "A real form can lie above another if it is made at high pressure or temperature. DFT can also misrank two forms, as r²SCAN puts rutile above anatase, and hcp Co above bcc."], "caution": "Some of these results are doubtful; see the notes after them.", "values": {"host_band_gap_eV": 0.35, "stable_charges": [0, -1], "transition_levels": [{"charges": "0/-1", "above_valence_band_eV": 0.0, "below_conduction_band_eV": 0.35, "kind": "shallow acceptor"}]}, "structure": {"cell": {"a": 7.82, "b": 4.597, "c": 8.476}, "sites": [["Sr", "4c", 0.0139, 0.25, 0.1843], ["Mg", "4c", 0.1427, 0.25, 0.5646], ["Si", "4c", 0.2824, 0.25, 0.8923]], "relaxed_in": "r²SCAN", "starting_structure": "a calculated one from the Materials Project"}, "ground_state": {"method": "r²SCAN", "program": "our DFT code", "energy_above_hull_meV_per_atom": 12, "magnetic_order": "none"}, "notes_on_the_results": {"notes": ["VASP then ran HSE06 on two of the defect's structures and on the perfect cell, with the atoms held. Those are the states that were stable in r²SCAN or might become so, and the hybrid hasn't tested any other charge. The valence-band top is the perfect cell's highest level, moved by r²SCAN's step from its k-point to the true top, and the gap of 0.4 eV is HSE06's by our DFT code.", "As the Fermi level rises through the gap, the defect's charge goes from 0 to −1. (0/−1) is shallow: no deeper state of its hole was found, and a hydrogen-like model with a calculated band mass of 0.37 free-electron masses binds it by under 0.01 eV. No positive state was found to be stable in the gap.", "Counting from the valence-band top, the study from r²SCAN's energies, in the same gap, has (0/−1) shallow, under 0.01 eV from the valence-band top by a hydrogen-like model.", "At a charge of −1, it has 5 Si at 2.93 to 3.57 Å, 6 Mg at 3.28 to 3.67 Å and 2 Sr at 3.70 to 3.73 Å, where Sr had 5 Si at 3.25 to 3.33 Å, 6 Mg at 3.36 to 3.68 Å and 2 Sr at 3.88 Å, and lies 0.3 Å off the site.", "In HSE06 some of the charge is in a band at a charge of 0, so that state is left out.", "These further numbers aren't settled. A state at a charge of 0 isn't counted, since some of the charge is in a band. If it is counted, then by HSE06's own states, at 0 and −1, (0/−1) lies 0.05 eV inside the valence band. The energy of so spread a hole depends on the cell. At its one k-point, the perfect crystal's highest filled level lies 0.29 eV below the valence-band top, and the hole gains up to 0.11 eV by exchange with itself.", "The remaining notes are on the crystal's structure and ground state.", "The crystal lies 12 meV per atom above another structure of this formula, one built by analogy with a form of BaMgSi, in space group P4/nmm.", "In r²SCAN, a gap as narrow as this crystal's is often half the real one, or less."], "on_the_method": {"known_error": "Only two deep acceptors' levels were checked, which were 0.06 and 0.13 eV deeper than measured."}}, "run_times": {"this_property": ["Our DFT code, r²SCAN single point (12 atoms, 45 k-points): 5 s on 4 vCPUs (AMD EPYC).", "Our DFT code, HSE06 single point with band energies, 2 runs (12 atoms, 54 k-points, bands at 4 k-points): 80 to 91 s each on 16 vCPUs (Intel Xeon).", "Our DFT code, r²SCAN single point with band energies (12 atoms, 72 k-points, bands at 4 k-points): 7 s on 4 vCPUs (AMD EPYC).", "Our DFT code, r²SCAN DFPT permittivity and Born charges with their ground state (12 atoms, 45 k-points): 98 s on 16 vCPUs (Intel Xeon).", "Our DFT code, r²SCAN DFPT Γ-point phonons with their ground state (12 atoms, 45 k-points): 7.0 min on 16 vCPUs (Intel Xeon).", "pydefect, finite-size charge corrections, 8 runs: 2 to 3 s each on 4 vCPUs (AMD EPYC), summing to 22 s.", "Its runs, timed or not, include those on the perfect crystal, and the semilocal search for the defect's structures."]}}